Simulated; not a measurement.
{"formula": "BaEuMnS3", "space_group": "Cmcm", "property": "electric field gradients and quadrupole couplings", "method": {"name": "r²SCAN+rVV10", "program": "dft", "known_error": "In our tests on 74 crystals, none a known magnet or with a U, 83 quadrupole couplings lay typically 10% from the measured ones, but small ones can be far off, and in four salts with nearly degenerate d orbitals Fe's Mössbauer splittings were mostly 1.6 to 3 times too large."}, "notes": ["The gradients are for atoms at rest. Vzz is the tensor's principal value of largest size. A coupling is the size of eQVzz/h, for the isotope's tabulated quadrupole moment Q (Stone, IAEA, INDC(NDS)-0833, 2021). A site's number counts its element's sites in the structure's order.", "Spin–orbit coupling is left out, which can move the gradients at and beside Eu. In our tests it moved some heavy elements' by next to nothing, and Bi's in Bi₂Se₃ by over half.", "We haven't compared a gradient at Eu with measurement, so the known error doesn't cover it.", "The gradients are those of the magnetic state, whose order, uneven filling of the orbitals or slight distortion can give a site a gradient or an asymmetry that the structure's symmetry forbids. Where it makes a site's atoms differ, the largest is given. An NQR line leaves out the hyperfine field of that order, which would split it.", "The remaining notes are on the crystal's structure and ground state.", "r²SCAN can make the volume of a compound of divalent Eu 5% too small.", "r²SCAN+rVV10 can give a metal moments that are too large, or that the real one lacks, and can choose the wrong order."], "caution": "Some of these results are doubtful; see the notes after them.", "values": {"sites": {"Ba": {"Vzz_1e21_V_per_m2": -3.05, "asymmetry": 0.89, "isotope": "137Ba", "quadrupole_coupling_size_MHz": 17.4, "highest_NQR_line_MHz": 9.77}, "Eu": {"Vzz_1e21_V_per_m2": 2.89, "asymmetry": 0.21, "isotope": "151Eu", "quadrupole_coupling_size_MHz": 63.1, "highest_NQR_line_MHz": 18.8}, "Mn": {"Vzz_1e21_V_per_m2": -3.55, "asymmetry": 0.41, "Vzz_axis": "along c", "isotope": "55Mn", "quadrupole_coupling_size_MHz": 28.3, "highest_NQR_line_MHz": 8.23}, "S1": {"Vzz_1e21_V_per_m2": 4.47, "asymmetry": 0.96, "isotope": "33S", "quadrupole_coupling_size_MHz": 7.5, "highest_NQR_line_MHz": 4.28}, "S2": {"Vzz_1e21_V_per_m2": 3.0, "asymmetry": 0.21, "isotope": "33S", "quadrupole_coupling_size_MHz": 5.04, "highest_NQR_line_MHz": 2.54}}}, "structure": {"cell": {"a": 4.15, "b": 13.636, "c": 10.823}, "sites": [["Ba", "4c", 0, 0.2552, 0.25], ["Eu", "4a", 0, 0, 0], ["Mn", "4c", 0, 0.5326, 0.25], ["S", "4c", 0, 0.9329, 0.25], ["S", "8f", 0, 0.3637, 0.5755]], "relaxed_in": "r²SCAN+rVV10", "starting_structure": "a calculated one from the Open Quantum Materials Database"}, "ground_state": {"method": "r²SCAN+rVV10", "program": "dft", "energy_above_hull_meV_per_atom": 50, "magnetic_order": "ferrimagnetic", "kind_of_order_is_decided_in_this_method": false}, "notes_on_the_results": {"notes": ["By Löwdin's projections, Mn's d orbitals hold 5.43 electrons, and dxy + dx²−y² − (dxz + dyz)/2 − dz² is −0.05, with z along the axis of Vzz. These counts move charge from anions to cations, so they compare only between sites with like neighbours, and to about 0.03 electron. A positive imbalance makes Vzz more positive, but uneven p orbitals, which aren't counted, often outweigh it.", "At Ba, Eu, S1 and S2, a coarser mesh of k-points may change the gradient by up to a quarter, or by 0.04 × 10²¹ V/m² where it is small.", "Where the asymmetry is near 1, Vzz's sign and axis say little.", "The remaining notes are on the crystal's structure and ground state.", "The magnetic order is undecided, since the lowest states are too close to rank with confidence.", "r²SCAN puts europium's filled 4f states too high, which often closes a gap, and then makes its magnetic order unreliable. In that functional the crystal's electrons nearly fill whole bands, so the real one may well be a semiconductor."]}, "run_times": {"this_property": ["r²SCAN+rVV10 single point with electric field gradients, 2 runs (12 atoms, spin-polarised): 25 s (288 k-points) and 2.5 min (600 k-points) on 16 vCPUs.", "r²SCAN+rVV10 single point (12 atoms, 288 k-points, spin-polarised): 79 s on 16 vCPUs (Intel Xeon).", "Together these used 69 vCPU-minutes."]}}